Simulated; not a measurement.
{"formula": "SrCaSiO4", "space_group": "P2_1/m", "property": "effective masses", "method": {"name": "r²SCAN without spin–orbit coupling or phonons, as the bare bands' conductivity masses, averaged over each edge's carriers at 300 K", "program": "The DFT code and BoltzTraP2 26.3.1", "known_error": "We have no test on bands as narrow as its holes', whose masses depend strongly on the functional, and whose real carriers often hop as small polarons, while in our tests the electrons' masses of 12 semiconductors were 8% off HSE06's."}, "notes": ["A carrier's mass is the harmonic mean over directions.", "The distance to the next band is the least at one k-point, among the states within 0.1 eV of the edge.", "Values are capped at 50 mₑ. A heavier mass is only rough, and the interpolation's noise can make it far too light.", "The remaining notes are on the crystal's structure and ground state.", "The gap in r²SCAN is typically 20 to 30% too narrow, by our tests."], "values": {"electron_mass_mₑ": 0.52, "electron_masses_by_direction_mₑ": {"along b": 0.44, "at 8° from c": 0.55, "at 8° from the normal to the bc plane": 0.6}, "electron_density_of_states_mass_mₑ": 0.52, "effective_density_of_conduction_states_at_300_K_per_cm3": 9.3e+18, "conduction_bottom_at": "Γ", "distance_to_the_next_conduction_band_eV": 1.3, "hole_mass_mₑ": 3.4, "hole_masses_by_direction_mₑ": {"along b": 1.7, "along [101]": 3.2, "at 12° from [10−1]": "over 50"}, "hole_density_of_states_mass_mₑ": 5.4, "effective_density_of_valence_states_at_300_K_per_cm3": 3.1e+20, "valence_top_at": "Γ", "distance_to_the_next_valence_band_eV": 0.26}, "structure": {"cell": {"a": 5.452, "b": 5.612, "c": 6.728, "beta": 108.6}, "sites": [["Sr", "2e", 0.2064, 0.25, 0.4281], ["Ca", "2e", 0.3057, 0.25, 0.9668], ["Si", "2e", 0.746, 0.25, 0.8111], ["O", "2e", 0.9177, 0.25, 0.0575], ["O", "2e", 0.9356, 0.25, 0.6655], ["O", "4f", 0.4523, 0.522, 0.2397]], "relaxed_in": "r²SCAN", "starting_structure": "a calculated one from the Alexandria database"}, "ground_state": {"method": "r²SCAN", "program": "dft", "energy_above_hull_meV_per_atom": 48, "magnetic_order": "none"}, "notes_on_the_results": {"notes": ["Holes, whose edge lies at Γ: 1.74 mₑ along b, 3.23 along [101] and 100 at 12° from [10−1], with a harmonic mean of 3.36. Their density-of-states mass, with all bands and valleys, is 5.36 mₑ. At the edge's own wavevector, the next band lies 0.44 eV lower. Among the states within 0.1 eV of the edge, that vertical distance falls to about 0.26 eV.", "The remaining notes are on the crystal's structure and ground state.", "Another structure of this formula, one from the Materials Project in space group Pna2_1, lies 44 meV per atom below the crystal."]}, "run_times": {"this_property": ["r²SCAN single point with band energies, 5 runs (14 atoms, 48 k-points): from 8 s (bands at 78 k-points) to 11 s (bands at 320 k-points) on 16 vCPUs (AMD EPYC), summing to 48 s.", "r²SCAN single point with band energies (14 atoms, 48 k-points, bands at 41 k-points): 17 s on 4 vCPUs (AMD EPYC).", "BoltzTraP2, band interpolation and Boltzmann transport (14 atoms, 5 bands, 614 irreducible k-points): 41 s on 4 vCPUs (AMD EPYC).", "Together these used 17 vCPU-minutes."]}}